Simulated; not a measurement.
{"formula": "SrMgBi2", "space_group": "P4/nmm", "property": "relaxed structure and formation energy", "method": {"name": "r²SCAN+rVV10", "program": "our DFT code"}, "notes": ["A learned potential took the relaxation's first steps, and DFT finished it. No distortion of lower symmetry was looked for, except any that an order of spins or orbitals brings, so the crystal may be unstable against one.", "The hull is built from a list of measured and predicted phases of these elements, in the same method. Most of those were relaxed by a learned potential and then loosely by DFT, which in a few left the potential's cell as it was.", "Without spin–orbit coupling, which lowers free atoms of Tl, Pb, Bi and Po, the cohesive energy is too high.", "The states at the Fermi level are averaged over about 0.1 eV.", "A label such as Bi1 counts that element's sites, in the structure's order.", "The formation energy is relative to fcc Sr (ferromagnetic in r²SCAN+rVV10, unlike the real metal; the moments lower that metal by about 8 meV per Sr atom), hcp Mg and rhombohedral Bi."], "structure": {"origin_choice": 2, "cell": {"a": 4.599, "c": 11.947}, "sites": [["Sr", "2c", 0.25, 0.25, 0.2775], ["Mg", "2a", 0.75, 0.25, 0], ["Bi", "2b", 0.75, 0.25, 0.5], ["Bi", "2c", 0.25, 0.25, 0.8438]], "relaxed_in": "r²SCAN+rVV10", "before_relaxation": {"source": "a calculated one from the Alexandria database", "space_group": "P4/nmm", "origin_choice": 2, "cell": {"a": 4.664, "c": 12.042}, "sites": [["Sr", "2c", 0.25, 0.25, 0.2762], ["Mg", "2a", 0.75, 0.25, 0], ["Bi", "2b", 0.75, 0.25, 0.5], ["Bi", "2c", 0.25, 0.25, 0.8414]]}}, "values": {"formation_energy_eV_per_atom": -0.733, "energy_above_hull_meV_per_atom": 11, "cohesive_energy_eV_per_atom": 2.95, "band_gap_eV": 0.0, "states_at_fermi_level_per_eV_per_atom": 0.23, "unenhanced_sommerfeld_coefficient_mJ_per_K2_per_mol_of_atoms": 0.54, "density_g_per_cm3": 6.96, "volume_Å3_per_atom": 31.59, "magnetic_order": "none", "formation_energy_with_spin_orbit_eV_per_atom": -0.717, "band_gap_with_spin_orbit_eV": 0.0, "states_at_fermi_level_with_spin_orbit_per_eV_per_atom": null, "dimensions_of_bonding": 3, "is_polar": false, "nearest_neighbours_Å": {"Mg–Bi": 2.96, "Bi–Bi": 3.25, "Sr–Bi": 3.51}, "neighbours": {"Sr": "8 Bi (4 at 3.51 and 4 at 3.56 Å) and 4 Mg at 4.03 Å", "Mg": "4 Bi at 2.96 Å, 4 Mg at 3.25 Å and 4 Sr at 4.03 Å", "Bi1": "4 Bi at 3.25 Å and 4 Sr at 3.51 Å", "Bi2": "4 Mg at 2.96 Å and 4 Sr at 3.56 Å"}, "lowest_mixture_of_other_formulas": [{"formula": "SrMg2Bi2", "space_group": "P-3m1", "share_of_atoms": 0.625, "formation_energy_eV_per_atom": -0.753, "structure_is_from": "the Materials Project"}, {"formula": "SrBi2", "space_group": "P2_1/m", "share_of_atoms": 0.375, "formation_energy_eV_per_atom": -0.726, "structure_is_by_analogy": true}], "energy_above_that_mixture_meV_per_atom": 11}, "notes_on_the_results": {"notes": ["The values with spin–orbit coupling rest on a further run, with no atom moved. All the others leave it out. In our tests on six compounds, our DFT code and VASP differed by 0.01 eV per atom on average in the coupling's effect on the formation energy. Its states at the Fermi level have no value with spin–orbit coupling, since the further runs, on their own k-points, don't agree well enough with the ground state.", "Another structure of this formula, one from Alexandria in space group I4/mmm, lies 1 meV per atom above the crystal, which counts as a tie, and has nearly the same volume.", "No moments survive from a start with parallel spins.", "It has no gap, as the valence and conduction bands overlap, by at least 0.29 eV.", "With spin–orbit coupling it has no gap, as the valence and conduction bands overlap by at least 0.15 eV. Without it there is none, as they overlap by at least 0.29 eV. The two overlaps come from different k-points, so a change in them needn't all be the coupling's."], "on_the_method": {"known_error": "On compounds with a large volume per atom in our tests, it missed measured formation enthalpies by 0.06 eV per atom and volumes by 1.7% on average. Its competing phases and elements may have used any of our builds. Put on one zero, their energies agreed within 0.13 meV per atom in nine of ten, but about one magnetic run in fifty ended in another state."}}, "run_times": {"relaxation_and_ground_state": ["The learned potential PET-MAD, first guess at the structure, which DFT may not use (8 atoms): 14 s on 4 vCPUs (AMD EPYC).", "Our DFT code, r²SCAN+rVV10 single point, 4 runs (8 atoms): from 8 s (128 k-points, light settings) to 15 s (384 k-points) on 4 vCPUs (AMD EPYC), summing to 42 s.", "Our DFT code, r²SCAN+rVV10 relaxation (8 atoms, 144 k-points, 6 steps): 11 s on 16 vCPUs (AMD EPYC).", "Our DFT code, r²SCAN+rVV10 single point with band energies, 3 runs (8 atoms, 196 k-points): from 9 s (bands at 59 k-points) to 11 s (bands at 287 k-points) on 16 vCPUs (AMD EPYC), summing to 30 s.", "Our DFT code, r²SCAN+rVV10 single point with band energies (8 atoms, 196 k-points, bands at 24 k-points): 13 s on 4 vCPUs (AMD EPYC).", "Our DFT code, r²SCAN+rVV10 single point with density of states (8 atoms, 147 k-points, 1,176-point k-mesh for the density of states): 10 s on 16 vCPUs (AMD EPYC).", "Our DFT code, r²SCAN+rVV10+SOC single point with density of states (8 atoms, 147 k-points, 1,176-point k-mesh for the density of states): 27 s on 16 vCPUs (AMD EPYC).", "Our DFT code, r²SCAN+rVV10+SOC single point with band energies (8 atoms, 147 k-points, bands at 13 k-points): 13 s on 16 vCPUs (AMD EPYC).", "Together these used 29 vCPU-minutes."]}}